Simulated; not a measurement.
{"formula": "HfZr2Sb3", "space_group": "Cmcm", "property": "a calculation that gave no result", "of": {"calculation": "magnetocrystalline anisotropy", "settings": {"functional": "r2SCAN", "self-consistent": false}}, "method": {"name": "magnetocrystalline anisotropy, for the crystal as relaxed in r²SCAN", "program": "dft"}, "caution": "The crystal's structure or ground state is in some doubt; see the notes after the results.", "structure": {"cell": {"a": 3.832, "b": 10.459, "c": 14.059}, "sites": [["Hf", "4c", 0, 0.1197, 0.25], ["Zr", "8f", 0, 0.4282, 0.1079], ["Sb", "4c", 0, 0.83, 0.25], ["Sb", "8f", 0, 0.1415, 0.0497]], "relaxed_in": "r²SCAN", "starting_structure": "a calculated one, made by putting other elements into a structure from the Materials Project or the Crystallography Open Database and relaxing it with the learned potential PET-OMat"}, "ground_state": {"method": "r²SCAN", "program": "dft", "energy_above_hull_meV_per_atom": 0, "magnetic_order": "ferromagnetic", "kind_of_order_is_decided_in_this_method": false}, "notes_on_the_results": {"notes": ["The anisotropy is not settled, since the spins' response to spin–orbit coupling could not be solved.", "The remaining notes are on the crystal's structure and ground state.", "The magnetic order is undecided, since the lowest states are too close to rank with confidence. DFT often gives a metal weak moments that the real one lacks, so this one's may not be real."]}, "run_times": {"this_calculation": ["r²SCAN single point with force-theorem magnetic anisotropy, stopped by an error (12 atoms, 180 k-points, spin-polarised): 64 s on 16 vCPUs (AMD EPYC)."]}}